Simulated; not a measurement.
{"fragment": "SiHCl3", "formula": "SiHCl3", "covered_by": "iPr-dad*, 1 in the cell, or 0.6 a nm²", "abbreviations": {"iPr-dad": "1,4-diisopropyl-1,4-diazabutadiene, C8H16N2"}, "face": "NiSi(111)", "about": "Part of a network of reactions for the thermal atomic layer deposition of NiSi on itself. The slab was cut from the crystal at rev-vdW-DF2's lattice (a = 5.156, b = 3.364, c = 5.600 Å), and is 8.2 Å thick, with its lowest 57% of atoms held and Ni and Si outermost. In rev-vdW-DF2 it had the lowest surface energy, by only 1 to 3%, of 39 endings of 9 low-index faces that aren't polar, each in its smallest cell, at chemical potentials midway between those of the film's equilibria with its two neighbouring solids. In rev-vdW-DF2's tests of this slab with Cl, CO and an adatom, a finer k-mesh than the energies' moved an energy of adsorption by up to 0.01 eV (0.8%), a wider cell (where the site was the same) by 0.009 eV (0.7%), and more held layers by 0.03 eV (2.3%), where the percentages are of those energies' mean size.", "method": "Plane-wave PAW DFT in our DFT code. rev-vdW-DF2 made the structures and vibrations, from starts that learned potentials proposed, and r²SCAN+rVV10, optB88-vdW and RPBE are single points on those structures. optB88-vdW is close kin to rev-vdW-DF2, so their agreement shows little. RPBE has no dispersion, so it binds large fragments too weakly, to the slab and to each other. A star marks what is adsorbed. Energies are electronic, with no zero-point energy unless they say so. PET-MAD ran with D3 dispersion. The slab is Ni56Si64, with its lowest 68 atoms held, in a cell of 1.54 nm² by 27.5 Å, with a dipole correction. Its k-mesh is 2×2 shifted for structures and 3×3 shifted for energies, which are extrapolated from a Gaussian smearing of 0.2 eV. Each energy had a search for lower electronic states. rev-vdW-DF2's also tested for a magnet, and the other methods have spin only where it found one. In a bond or a structure the slab's atoms are marked (s) and the layer's (l), and z is from the slab's highest atom under the layer alone. Atoms count as bonded within 1.22 times the sum of their covalent radii plus 0.1 Å, and hollows of different stacking aren't told apart. Wavenumbers are with the slab held still, so by the reduced mass the stretch of a bond to one of its atoms is too low, by up to about half where that atom is much the lighter. The layer is held still too, so the stretch of a heavy atom's bond to one of its light atoms can be several times too low. The layer's copies are spectators, and whatever the equation names is added to them. Every structure has that same count, which stay whole on the slab but are arranged anew, and its energy is taken against the layer alone, as its own search arranged it, which needn't be the lowest way. What is added can squeeze the spectators into the rest of a small cell, which can cost more than on a wide face at this coverage. Only a metal atom that is added, bare or in a complex, may bond to spectators, and not if one of its ligands is their like. Any other bond to one counts as another species, and so as another step. Whether such a layer would form, or last at a process's temperature, isn't tested here.", "the_layer_alone_in_rev-vdW-DF2": {"copies_by_their_bonds": {"C to 1 Si; N to 1 Si (×2)": 1}}, "known_errors": ["Against 9 binding energies of H, O and small molecules on Ru, Rh and Ir, derived from measurements, the mean absolute error was 0.33 eV (29% of the mean size) in rev-vdW-DF2, 0.49 (43%) in r²SCAN+rVV10, 0.33 (29%) in optB88-vdW and 0.29 (25%) in RPBE. In rev-vdW-DF2, all of them were too strong. RPBE's error is mostly that of NH₃ and two alkanes, which it binds too weakly or not at all. In rev-vdW-DF2, 7 differences between them of over 0.2 eV (0.61 on average) were 25% off, and 100% had the right sign. So rev-vdW-DF2 missed our pass mark (0.2 eV and 25%, with differences under 50% off and 85% right in sign). Trends between faces are barely tested. No measured case had a halogen, a precursor or a large ligand, or was on Mo or a compound.", "That check is of clean faces. Among spectators only two values were checked, water's binding among O on Ru and CO's barrier to burning among O on Rh (with 0.44 of a layer, against the measured 0.5), and the mean absolute error was 0.18 eV (20% of the mean size) in rev-vdW-DF2, 0.33 (37%) in r²SCAN+rVV10, 0.18 (21%) in optB88-vdW and 0.27 (30%) in RPBE. These are too few for a pass.", "A lower arrangement may exist. A fragment that is no step's reactant has seldom had such a start.", "Of 161 random states and tops on covered faces, a search twice as long from another seed found one lower by over 0.1 eV for 29 (18%), by 1.12 eV at most, and only a higher one for 25. It found one for 1 of the 2 that had none.", "In 14 random cases with no spin in the narrower cells, VASP's r²SCAN+rVV10 gave the saddles' heights over their two ends within 0.008 eV of this program's on average (1.0% of their mean size), and 0.04 eV at worst."], "search": "The learned potential PET-MAD relaxed 56 starts, and then 32 changes to the lowest. The starts brought the free molecule down onto the layer or into a hole in it, or took its poses from the clean face, so a lower form may lie behind a barrier. Another learned potential relaxed the lowest again. DFT relaxed 5 of the proposed structures.", "reaction": "SiHCl3(g) → SiHCl3*", "its_energy_eV": {"covered": {"rev-vdW-DF2": -0.52, "r²SCAN+rVV10": -0.51, "optB88-vdW": -0.65, "RPBE": 0.16, "range": "0.81 eV, 176% of their mean size (0.14 eV without RPBE)", "signs": "differ, but only by RPBE's"}, "clean": {"rev-vdW-DF2": -0.4, "r²SCAN+rVV10": -0.42, "optB88-vdW": -0.5, "RPBE": 0.21}}, "rise_from_the_clean_face_eV": {"rev-vdW-DF2": -0.11, "r²SCAN+rVV10": -0.09, "optB88-vdW": -0.15, "RPBE": -0.05, "range": "0.10 eV, of values near zero (0.06 eV without RPBE)", "signs": "agree"}, "in_rev-vdW-DF2": {"bonded": "it lies clear of the slab", "bonded_on_the_clean_face": "no bond to the slab", "bonds_to_the_slab_Å": "none, and the nearest contact is 2.79 Å", "own_bonds_Å": {"Cl1–Si2": 2.05, "Si2–H3": 1.48, "Si2–Cl4": 2.05, "Si2–Cl5": 2.05}, "bader_charge_e": -0.08, "bader_charges_e": {"Cl1": -0.74, "Si2": 2.77, "H3": -0.63, "Cl4": -0.74, "Cl5": -0.74}, "work_function_eV": {"the_layer_alone": 3.88, "with_it": 4.13}, "wavenumbers_cm-1": "8 14 17 21 34 39 162 163 235 452 553 557 711 736 2195", "to_the_nearest_spectators_Å": ["Cl5–H(l) 3.25"], "structure_Å": "Cl1 0.00 0.00 3.83; Si2 -1.48 1.24 3.11; H3 -1.55 1.14 1.64; Cl4 -3.27 0.69 3.94; Cl5 -1.04 3.17 3.66; H(l) -0.36 6.25 4.43"}, "notes": ["Some of the clean face's values are from a cell of another width."], "run_times": ["a search for a fragment's layers with the learned potential PET-MAD (276 atoms): 7,691 s on 16 vCPUs (AMD EPYC).", "anneals by molecular dynamics, and relaxations with a learned potential, and not DFT (146 atoms): 81 s on one shared H100.", "relaxations with a learned potential, and not DFT, 2 runs (146 to 151 atoms): 2 s each on one shared H100.", "rev-vdW-DF2 relaxation of a slab in our DFT code, 9 runs (146 to 151 atoms): 213 to 1,323 s each on 16 vCPUs (AMD EPYC, Intel Xeon).", "rev-vdW-DF2 single point on a slab in our DFT code, with a search for lower electronic states, 3 runs (146 to 151 atoms): 67 to 790 s each on 16 vCPUs (AMD EPYC).", "a search for a fragment's poses with the learned potential PET-MAD (125 atoms): 744 s on 16 vCPUs (Intel Xeon).", "a search for a fragment's poses among spectators with the learned potential PET-MAD (151 atoms): 406 s on 16 vCPUs (Intel Xeon).", "r²SCAN+rVV10 single point on a slab in our DFT code, with a search for lower electronic states, 2 runs (146 to 151 atoms): 491 to 1,043 s each on 16 vCPUs (AMD EPYC, Intel Xeon).", "optB88-vdW single point on a slab in our DFT code, with a search for lower electronic states, 2 runs (146 to 151 atoms): 98 to 128 s each on 16 vCPUs (AMD EPYC).", "RPBE single point on a slab in our DFT code, with a search for lower electronic states, 2 runs (146 to 151 atoms): 78 to 86 s each on 16 vCPUs (AMD EPYC).", "rev-vdW-DF2 force constants of an adsorbate by finite differences in our DFT code (151 atoms): 807 s on 16 vCPUs (AMD EPYC)."]}